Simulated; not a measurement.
{"formula": "Sr6ZrO8", "space_group": "Fm-3m", "property": "Seebeck coefficient against doping and temperature", "of": {"carriers": "electrons"}, "method": {"name": "Boltzmann equation at a constant relaxation time, on HSE06's bands with spin–orbit coupling, as our own script fitted them to its levels and r²SCAN's", "program": "The DFT code and BoltzTraP2 26.3.1"}, "notes": ["BoltzTraP2 interpolated the bands from 53 k-points that symmetry leaves distinct, and misses further points near the edges by about 2 meV.", "Each mass is that of one parabolic band with as many electrons and the same conductivity or Seebeck coefficient.", "While one sign of carrier conducts, the coefficient depends on how the relaxation time changes with energy, and not on its length. The second set of values has scattering in proportion to the density of states, which in doped crystals missed measurements by more, nearly always falling short, and sometimes had the wrong sign.", "Doping only moves the Fermi level in the static crystal's bands, which is crude at 10²¹ per cm³. Phonon drag and polarons are left out, and whether the crystal can be so doped or so heated isn't calculated.", "The remaining notes are on the crystal's structure and ground state.", "The gap in r²SCAN is typically 20 to 30% too narrow, by our tests."], "caution": "Some of these results are doubtful; see the notes after them.", "values": {"net_doping_per_cm3": [1e+18, 1e+19, 1e+20, 1e+21], "seebeck_coefficient_microvolt_per_K": {"300 K": [-422, -233, -122, -52], "600 K": [-580, -386, -222, -98], "900 K": [-673, -476, -290, -135]}, "seebeck_coefficient_with_scattering_by_density_of_states_microvolt_per_K": {"300 K": [-358, -168, -4, -29], "600 K": [-455, -260, -88, -50], "900 K": [-535, -338, -158, -69]}, "conductivity_over_relaxation_time_1e18_per_ohm_m_s": {"300 K": [0.055, 0.55, 4.7, 38], "600 K": [0.047, 0.46, 4.3, 37], "900 K": [0.041, 0.41, 4.0, 36]}, "fermi_level_above_the_conduction_band_bottom_eV": {"300 K": [-0.06, 0.01, 0.12, 0.3], "600 K": [-0.19, -0.07, 0.07, 0.28], "900 K": [-0.36, -0.18, 0.01, 0.26]}, "conductivity_mass_in_electron_masses": {"300 K": [0.51, 0.51, 0.6, 0.75], "600 K": [0.6, 0.61, 0.65, 0.76], "900 K": [0.68, 0.68, 0.7, 0.78]}, "seebeck_mass_in_electron_masses": {"300 K": [0.57, 0.59, 0.99, 1.8], "600 K": [0.98, 1.0, 1.2, 1.7], "900 K": [1.3, 1.4, 1.5, 1.8]}, "highest_power_factor_over_relaxation_time_1e10_W_per_m_K2_s": {"300 K": 11, "600 K": 36, "900 K": 65}, "doping_at_that_power_factor_per_cm3": {"300 K": 4e+20, "600 K": 8e+20, "900 K": 1e+21}, "seebeck_coefficient_at_that_power_factor_microvolt_per_K": {"300 K": -83, "600 K": -111, "900 K": -135}, "with_a_coefficient_of_at_least_100_microvolt_per_K": {"highest_power_factor_over_relaxation_time_1e10_W_per_m_K2_s": {"300 K": 11}, "doping_at_that_power_factor_per_cm3": {"300 K": 3e+20}, "seebeck_coefficient_at_that_power_factor_microvolt_per_K": {"300 K": -101}}, "gap_of_these_bands_eV": 5.29}, "structure": {"cell": {"a": 10.145}, "sites": [["Sr", "24d", 0, 0.25, 0.25], ["Zr", "4a", 0, 0, 0], ["O", "8c", 0.25, 0.25, 0.25], ["O", "24e", 0.211, 0, 0]], "relaxed_in": "r²SCAN", "starting_structure": "a calculated one from the Alexandria database"}, "ground_state": {"method": "r²SCAN", "program": "dft", "energy_above_hull_meV_per_atom": 19, "magnetic_order": "none"}, "notes_on_the_results": {"notes": ["The bands are r²SCAN's, corrected by a fit to HSE06's own levels at 33 k-points. Near the edges the fit misses a point that is left out of it by about 3 meV, on average.", "The bands have a gap of 5.29 eV, against a gap of 4.32 eV in r²SCAN with spin–orbit coupling.", "Within 0.3 eV of their bottom, the conduction bands have minima at Γ (one valley) and at Γ (one valley, shared by 3 bands, 0.12 eV higher).", "The highest power factor is sought among the dopings of 10¹⁷ to 10²¹ per cm³ that give the coefficient the carriers' own sign, and leave the Fermi level within 0.5 eV of the gap. At 900 K it is still rising at one of those limits. At 300 K its coefficient is under 100 μV/K in size, so the carriers' own conduction of heat would leave a poor thermoelectric."], "on_the_method": {"known_error": "In our only tests with gaps over 1 eV in r²SCAN, on three oxides and TiCoSb, whose gaps reach 2.2 eV, it fell short of all 14 measured coefficients, typically by a third."}}, "run_times": {"this_property": ["r²SCAN+SOC single point with band energies, 5 runs (15 atoms, 4×4×4 k-mesh): from 8 s (bands at 2 k-points) to 31 s (bands at 59 k-points) on 16 vCPUs (AMD EPYC), summing to 73 s.", "Gaussian-process model of a hybrid's correction to the bands, 3 runs: 2 s each on 4 vCPUs (AMD EPYC), summing to 6 s.", "HSE06+SOC single point with band energies, 2 runs (15 atoms, 16 k-points, light settings): 1.7 min (bands at 12 k-points) and 2.8 min (bands at 18 k-points) on 16 vCPUs (AMD EPYC).", "BoltzTraP2, band interpolation and Boltzmann transport (15 atoms, 20 bands, 53 irreducible k-points): 9 s on 4 vCPUs (AMD EPYC).", "BoltzTraP2, band interpolation and search for valleys (15 atoms, 20 bands, 53 irreducible k-points): 3 s on 4 vCPUs (AMD EPYC).", "Together these used 92 vCPU-minutes."]}}